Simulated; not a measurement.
{"formula": "C7H8Cl3N4ORe", "space_group": "P-1", "property": "band gap under pressure", "method": {"name": "r²SCAN+rVV10, from cells of slightly less and more volume with the shape and atoms relaxed, at 0 K", "program": "dft", "known_error": "In our tests of r²SCAN on nine mostly stiff crystals without moments, the gap's dE/d ln V was on average 1.0 eV from the measured one and its dE/dP 7 meV per GPa, though a soft crystal's error per GPa can be many times that."}, "notes": ["Its molecules, chains or layers are only weakly bound to one another, so the modulus, and any slope per GPa, is rough.", "The slopes leave out spin–orbit coupling, which can change them."], "caution": "Some of these results are doubtful; see the notes after them.", "values": {"gap_slope_with_pressure_meV_per_GPa": -44.6, "gap_slope_with_log_volume_eV": 0.61, "least_direct_gap_slope_with_log_volume_eV": 0.57, "hydrostatic_bulk_modulus_GPa": 13.7}, "structure": {"cell": {"a": 6.733, "b": 7.399, "c": 12.209, "alpha": 104.14, "beta": 97.23, "gamma": 102.03}, "sites": [["Re", "2i", 0.1223, 0.1954, 0.2186], ["C", "2i", 0.058, 0.7643, 0.2468], ["C", "2i", 0.1925, 0.8795, 0.4591], ["C", "2i", 0.277, 0.1905, 0.4727], ["C", "2i", 0.2803, 0.0582, 0.5364], ["C", "2i", 0.3147, 0.3339, 0.8487], ["C", "2i", 0.32, 0.0671, 0.8985], ["C", "2i", 0.4421, 0.2477, 0.9056], ["O", "2i", 0.2795, 0.0825, 0.1484], ["N", "2i", 0.1302, 0.2068, 0.8087], ["N", "2i", 0.1295, 0.0431, 0.841], ["N", "2i", 0.1393, 0.9078, 0.3561], ["N", "2i", 0.1929, 0.0985, 0.3625], ["H", "2i", 0.0225, 0.6241, 0.263], ["H", "2i", 0.1719, 0.7687, 0.1908], ["H", "2i", 0.1653, 0.7362, 0.4694], ["H", "2i", 0.328, 0.3453, 0.4993], ["H", "2i", 0.3408, 0.0873, 0.6266], ["H", "2i", 0.3404, 0.4735, 0.833], ["H", "2i", 0.3565, 0.9506, 0.9286], ["H", "2i", 0.398, 0.6916, 0.0538], ["Cl", "2i", -0.0025, 0.6746, 0.9285], ["Cl", "2i", 0.1254, 0.6685, 0.6737], ["Cl", "2i", 0.3644, 0.4913, 0.311]], "relaxed_in": "r²SCAN+rVV10", "starting_structure": "a measured one from the Crystallography Open Database"}, "ground_state": {"method": "r²SCAN+rVV10", "program": "dft", "energy_above_hull_meV_per_atom": 279, "band_gap_eV": 1.36, "band_gap_with_spin_orbit_eV": 1.32, "magnetic_order": "none"}, "notes_on_the_results": {"notes": ["With 2% less and more volume (steps of 0.02 in ln V), and the shape and atoms relaxed, the pressure changes by +0.30 and −0.25 GPa, which is a bulk modulus of 13.7 GPa. Each 1% of volume changes a by 0.59%, b by 0.14% and c by 0.28%, and the angles too.", "The r²SCAN+rVV10 gap changes by −12 meV when squeezed and by +12 meV when stretched, so dE/d ln V is 0.61 eV and dE/dP is −44.6 meV per GPa.", "The least direct gap changes by −11 meV when squeezed and by +11 meV when stretched, so its dE/d ln V is 0.57 eV and its dE/dP is −41.5 meV per GPa.", "A slope of under 1 eV in the volume is within the method's error, so even its sign is unsure.", "The remaining notes are on the crystal's structure and ground state.", "In our tests on crystals of molecules, so narrow a gap in r²SCAN+rVV10 was typically 25 to 40% narrower than HSE06's."]}, "run_times": {"this_property": ["r²SCAN+rVV10 relaxation in a fixed cell, 11 runs (48 atoms, 90 k-points): from 50 s (1 step) to 3.7 min (10 steps) on 16 vCPUs (Intel Xeon), summing to 24 min.", "r²SCAN+rVV10 single point with band energies, 3 runs (48 atoms, 18 k-points, bands at 63 k-points): 21 to 37 s each on 16 vCPUs (Intel Xeon), summing to 94 s.", "Together these used 6.9 vCPU-hours."]}}